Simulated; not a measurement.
{"formula": "Ga7AlP8", "space_group": "F-43m", "property": "point defect", "of": {"defect": "P vacancy", "site": ["P", "16e", 0.875, 0.875, 0.875]}, "method": {"name": "HSE06 supercell at one k-point, with the atoms held where r²SCAN left them after a search in PBEsol, and corrected for its size", "program": "VASP 6.6.1, with our DFT code for the band gap and the permittivities, and pydefect 0.10.1 for the correction", "known_error": "Seven anion vacancies' levels were 0.5 eV from measured ones on average."}, "notes": ["The remaining notes are on the crystal's structure and ground state.", "The gap in r²SCAN is typically 20 to 30% too narrow, by our tests."], "caution": "Some of these results are doubtful; see the notes after them.", "structure": {"cell": {"a": 10.912}, "sites": [["Ga", "4a", 0, 0, 0], ["Ga", "24g", 0.0001, 0.25, 0.25], ["Al", "4b", 0.5, 0.5, 0.5], ["P", "16e", 0.375, 0.375, 0.375], ["P", "16e", 0.875, 0.875, 0.875]], "relaxed_in": "r²SCAN", "starting_structure": "an ordered model of a disordered alloy, made by putting other elements into a structure from the Materials Project or the Crystallography Open Database and relaxing it with the learned potential PET-OMat"}, "values": {"host_band_gap_eV": 2.27, "stable_charges": [3, 1, 0, -1, -3], "further_charges_may_be_stable": true, "transition_levels": [{"charges": "+3/+1", "above_valence_band_eV": 0.26, "below_conduction_band_eV": 2.01}, {"charges": "+1/0", "above_valence_band_eV": 1.32, "below_conduction_band_eV": 0.95}, {"charges": "0/-1", "above_valence_band_eV": 1.34, "below_conduction_band_eV": 0.93}, {"charges": "-1/-3", "above_valence_band_eV": 1.83, "below_conduction_band_eV": 0.44}]}, "ground_state": {"method": "r²SCAN", "program": "our DFT code", "energy_above_hull_meV_per_atom": 2, "magnetic_order": "none"}, "notes_on_the_results": {"notes": ["Charges from +3 to −3 were calculated, in a supercell of 64 atoms whose images lie 10.9 Å apart. There, at one mean-value k-point, away from Γ, VASP relaxed 22 defect structures with PBEsol, and then, with r²SCAN, the best at each charge that the defect held. A relaxation stops, often at its first step in the second functional, once it is predicted to gain under 4 meV more in the first or 8 meV in the second, and that gain is counted. One that runs out of steps may have up to 50 meV left. The size correction (after Kumagai and Oba) uses a static permittivity of 11.2. Of two sites it is on the one that is lowest at a charge of +3, by 0.79 eV in PBEsol. Its other charges were started only there, and on another site its levels may differ.", "VASP then ran HSE06 on seven of the defect's structures and on the perfect cell, with the atoms held. Those are the states that were stable in r²SCAN or might become so, and the hybrid hasn't tested any other charge. The valence-band top is the perfect cell's highest level, moved by r²SCAN's step from its k-point to the true top, and the gap of 2.3 eV is HSE06's by our DFT code.", "As the Fermi level rises through the gap, the defect's charge goes from +3 to +1, then 0, then −1, then −3. (+3/+1) lies 0.26 eV above the valence-band top and 2.01 eV below the conduction-band bottom. It takes more than one electron at once, but there the charge +2 lies 0.09 eV higher, so near that a negative U isn't shown. (+1/0) lies 1.32 eV above the valence-band top and 0.95 eV below the conduction-band bottom. (0/−1) lies 1.34 eV above the valence-band top and 0.93 eV below the conduction-band bottom. (−1/−3) lies 1.83 eV above the valence-band top and 0.44 eV below the conduction-band bottom. It takes more than one electron at once (negative U), and there the charge −2 lies 0.19 eV higher.", "Counting from the valence-band top, the study from r²SCAN's energies, in the same gap, has (+3/+1) at 0.20 eV; (+1/0) at 1.23 eV; (0/−1) at 1.33 eV; (−1/−3) at 1.72 eV.", "At a charge of +3, its 4 nearest Ga (at first 2.36 Å away) move about 0.5 Å outwards. At a charge of +1, its 4 nearest Ga (at first 2.36 Å away) move by up to 0.4 Å outwards and 0.2 Å inwards. At a charge of 0, with one unpaired electron and 47% of the atoms' spin on one Ga, its 4 nearest Ga (at first 2.36 Å away) move about 0.15 Å inwards. At a charge of −1, its 4 nearest Ga (at first 2.36 Å away) move about 0.3 Å inwards. At a charge of −3, one Ga atom nearby moves 2.3 Å, into the empty site, and then has 3 Ga at 2.38 Å.", "That near the valence-band top, and at so high a charge, (+3/+1) may not lie in the gap at all, given the error of the correction for the cell's size.", "At a charge of −3 it has in effect become Ga on P's site beside a vacancy of Ga. No barrier to that change was calculated, so a plain vacancy may persist, with other levels. Only the nearest neighbours are listed, so longer bonds may be left out.", "The charge 0 is stable by only 0.01 eV, which is within this method's error, so it may not be stable at all."]}, "run_times": {"this_property": ["Our DFT code, r²SCAN single point (16 atoms, 3×3×3 k-mesh): 6 s on 4 vCPUs (AMD EPYC).", "Our DFT code, HSE06 single point with band energies (16 atoms, 3×3×3 k-mesh, bands at 2 k-points): 29 s on 16 vCPUs (AMD EPYC).", "Our DFT code, r²SCAN single point with band energies (16 atoms, 4×4×4 k-mesh, bands at 4 k-points): 12 s on 4 vCPUs (AMD EPYC).", "Our DFT code, r²SCAN DFPT Γ-point phonons, permittivity and Born charges with their ground state (16 atoms, 4×4×4 k-mesh, 4×4×4 k-mesh for the density and further k-points of its own for the field's response): 49 s on 16 vCPUs (AMD EPYC).", "pydefect, finite-size charge corrections, 31 runs: 2 to 3 s each on 4 vCPUs, summing to 65 s.", "Its runs, timed or not, include those on the perfect crystal, and the semilocal search for the defect's structures."]}}